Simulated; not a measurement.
{"formula": "LiZnInF6", "space_group": "P4_2nm", "property": "relaxed structure and formation energy", "method": {"name": "r²SCAN", "program": "dft", "known_error": "On oxides and halides in our tests, it missed measured formation enthalpies by 0.07 eV per atom and volumes by 1% on average. Its competing phases and elements may have used any of our builds. Put on one zero, their energies agreed within 0.13 meV per atom in nine of ten, but about one magnetic run in fifty ended in another state."}, "notes": ["A learned potential took the relaxation's first steps, and DFT finished it. No distortion of lower symmetry was looked for, except any that an order of spins or orbitals brings, so the crystal may be unstable against one.", "The hull is built from a list of measured and predicted phases of these elements, in the same method. Most of those were relaxed by a learned potential and then loosely by DFT, which in a few left the potential's cell as it was.", "A label such as F1 counts that element's sites, in the structure's order.", "The formation energy is relative to bcc Li, hcp Zn, tetragonal In and F₂ molecules.", "The gap of a halide in r²SCAN is typically 25 to 35% too narrow, by our tests."], "values": {"formation_energy_eV_per_atom": -2.826, "energy_above_hull_meV_per_atom": 6, "cohesive_energy_eV_per_atom": 4.02, "band_gap_eV": 4.82, "gap_is_direct": false, "least_direct_gap_eV": 5.06, "density_g_per_cm3": 4.67, "volume_Å3_per_atom": 11.91, "magnetic_order": "none", "dimensions_of_bonding": 3, "is_polar": true, "nearest_neighbours_Å": {"Zn–F": 2.02, "Li–F": 2.03, "In–F": 2.08}, "neighbours": {"Li": "6 F (4 at 2.03 and 2 at 2.08 Å) [LiF₆ octahedron, angles 79 to 100°]", "Zn": "6 F (2 at 2.02, 2 at 2.03 and 2 at 2.05 Å) [ZnF₆ octahedron, angles 79 to 100°]", "In": "6 F (4 at 2.08 and 2 at 2.09 Å) [InF₆ octahedron, angles 79 to 100°]", "F1": "1 Li at 2.03 Å, 1 Zn at 2.03 Å and 1 In at 2.08 Å", "F2": "1 Li at 2.03 Å, 1 Zn at 2.05 Å and 1 In at 2.09 Å", "F3": "1 Zn at 2.02 Å, 1 Li at 2.08 Å and 1 In at 2.08 Å"}, "shortest_distances_of_other_pairs_Å": {"Li–Zn": 3.13, "Zn–In": 3.16, "Li–In": 3.16}, "lowest_mixture_of_other_formulas": [{"formula": "LiInF4", "space_group": "I4_1/a", "share_of_atoms": 0.667, "formation_energy_eV_per_atom": -2.953, "structure_is_from": "our own calculations"}, {"formula": "ZnF2", "space_group": "P4_2/mnm", "share_of_atoms": 0.333, "formation_energy_eV_per_atom": -2.591, "structure_is_from": "the Materials Project"}], "energy_above_that_mixture_meV_per_atom": 6}, "structure": {"cell": {"a": 4.764, "c": 9.446}, "sites": [["Li", "2a", 0, 0, 0], ["Zn", "2a", 0, 0, 0.331], ["In", "2a", 0, 0, 0.6652], ["F", "4c", 0.1918, 0.1918, 0.1654], ["F", "4c", 0.1983, 0.1983, 0.4952], ["F", "4c", 0.2005, 0.2005, 0.8329]], "relaxed_in": "r²SCAN", "before_relaxation": {"source": "a calculated one from the Alexandria database", "space_group": "P4_2nm", "cell": {"a": 4.846, "c": 9.648}, "sites": [["Li", "2a", 0, 0, 0], ["Zn", "2a", 0, 0, 0.3306], ["In", "2a", 0, 0, 0.6643], ["F", "4c", 0.1925, 0.1925, 0.1655], ["F", "4c", 0.1973, 0.1973, 0.4954], ["F", "4c", 0.2, 0.2, 0.8314]]}}, "notes_on_the_results": {"notes": ["Through its 6 F, Li shares edges with 1 Zn and 1 In, and corners with 4 Zn and 4 In. Through its 6 F, Zn shares edges with 1 Li and 1 In, and corners with 4 Li and 4 In. Through its 6 F, In shares edges with 1 Li and 1 Zn, and corners with 4 Li and 4 Zn.", "Another structure of this formula, one from the Materials Project in space group P321, lies 22 meV per atom above the crystal.", "No moments survive from a start with parallel spins.", "The band gap is indirect, from a point near k = (0.43, 0.03, 0) to Γ. The least direct gap lies at Γ. Here k is in the reciprocal axes of the conventional cell."]}, "run_times": {"relaxation_and_ground_state": ["The learned potential PET-MAD, first guess at the structure, which DFT may not use (18 atoms): 10 s on 4 vCPUs (AMD EPYC).", "r²SCAN single point, 2 runs (18 atoms): 27 s (75 k-points, spin-polarised) and 27 s (192 k-points) on 4 vCPUs (Intel Xeon).", "r²SCAN relaxation (18 atoms, 75 k-points, 4 steps): 20 s on 4 vCPUs (Intel Xeon).", "r²SCAN single point with band energies, 2 runs (18 atoms, 75 k-points): 23 s (bands at 13 k-points) and 25 s (bands at 46 k-points) on 4 vCPUs (Intel Xeon).", "Together these used 8.8 vCPU-minutes."]}}